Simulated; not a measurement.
{"formula": "Rb2KWO3F3", "space_group": "Fmm2", "property": "effective masses", "method": {"name": "r²SCAN without spin–orbit coupling or phonons, as the bare bands' conductivity masses, averaged over each edge's carriers at 300 K", "program": "The DFT code and BoltzTraP2 26.3.1"}, "notes": ["A carrier's mass is the harmonic mean over directions.", "The distance to the next band is the least at one k-point, among the states within 0.1 eV of the edge.", "Spin–orbit coupling on its heavy atoms can change the masses markedly.", "Values are capped at 50 mₑ. A heavier mass is only rough, and the interpolation's noise can make it far too light.", "Coordinates of k are in the reciprocal axes of the conventional cell.", "The remaining notes are on the crystal's structure and ground state.", "In a wide-gap oxide of Ti, V, Nb, Ta, Mo or W, the gap in r²SCAN is typically 0 to 15% below the measured edge of absorption, by our tests."], "caution": "Some of these results are doubtful; see the notes after them.", "structure": {"cell": {"a": 8.797, "b": 8.961, "c": 9.114}, "sites": [["Rb", "8b", 0.25, 0.25, 0], ["K", "4a", 0, 0, 0.2397], ["W", "4a", 0, 0, 0.7541], ["O", "4a", 0, 0, 0.9478], ["O", "8d", 0.203, 0, 0.7145], ["F", "4a", 0, 0, 0.5155], ["F", "8c", 0, 0.2198, 0.7377]], "relaxed_in": "r²SCAN", "starting_structure": "a calculated one from the Materials Project"}, "values": {"electron_mass_mₑ": 5.6, "electron_masses_by_direction_mₑ": {"along c": 4.0, "along b": 4.5, "along a": 17}, "electron_density_of_states_mass_mₑ": 5.3, "effective_density_of_conduction_states_at_300_K_per_cm3": 3e+20, "conduction_bottom_at": "zone-boundary point k = (1, 0, 0)", "distance_to_the_next_conduction_band_eV": 0.55, "hole_mass_mₑ": 6.0, "hole_masses_by_direction_mₑ": {"along a": 4.0, "along c": 4.3, "along b": "over 50"}, "hole_density_of_states_mass_mₑ": 7.4, "effective_density_of_valence_states_at_300_K_per_cm3": 5e+20, "valence_top_at": "Γ", "distance_to_the_next_valence_band_eV": 0.29}, "ground_state": {"method": "r²SCAN", "program": "dft", "energy_above_hull_meV_per_atom": 77, "magnetic_order": "none"}, "notes_on_the_results": {"notes": ["Holes, whose edge lies at Γ: 3.97 mₑ along a, 4.27 along c and 100 along b, with a harmonic mean of 6.05. Their density-of-states mass, with all bands and valleys, is 7.39 mₑ. At the edge's own wavevector, the next band lies 0.42 eV lower. Among the states within 0.1 eV of the edge, that vertical distance falls to about 0.29 eV."], "on_the_method": {"known_error": "We have no test on bands as narrow as its electrons' and holes', whose masses depend strongly on the functional, and whose real carriers often hop as small polarons."}}, "run_times": {"this_property": ["r²SCAN single point with band energies (10 atoms, 4×4×4 k-mesh, bands at 64 k-points): 19 s on 4 vCPUs (Intel Xeon).", "r²SCAN single point with band energies, 3 runs (10 atoms, 4×4×4 k-mesh): from 8 s to 11 s (both of those: bands at 320 k-points) on 16 vCPUs, summing to 29 s.", "BoltzTraP2, band interpolation and Boltzmann transport (10 atoms, 3 bands, 226 irreducible k-points): 4 s on 4 vCPUs (Intel Xeon).", "Together these used 9.3 vCPU-minutes."]}}